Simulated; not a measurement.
{"formula": "CsO2", "space_group": "C2/m", "property": "magnetic ordering temperature, exchange couplings and magnons", "method": {"name": "r²SCAN linear response, with a classical Monte Carlo", "program": "The DFT code and UppASD 6.0.2", "known_error": "Our tests had too few crystals with such spins to give its error."}, "notes": ["These values belong to the calculated collinear order, which may well not be the real one, and another order would have others.", "The spins are turned slightly, with all the electrons free to relax, and the energy is mapped on E = −Σ J e·e over pairs of unit vectors, so a positive J favours parallel spins.", "The response is on a k-mesh of 192 points, with 72 empty bands and a smearing of 0.05 eV.", "The Curie–Weiss temperature is much rougher than an ordering temperature, and can have the wrong sign where couplings compete.", "With the same couplings, quantum spins S would have mean-field and Curie–Weiss temperatures (S + 1)/S times as large as these classical ones.", "The remaining notes are on the crystal's structure and ground state.", "Where the moments lie on non-metals, the gap in r²SCAN can be far narrower than a hybrid functional's.", "r²SCAN can choose the wrong magnetic order, or give one to a crystal that really has none."], "caution": "Some of these results are doubtful; see the notes after them.", "values": {"curie_temperature_K": null}, "structure": {"cell": {"a": 8.625, "b": 4.154, "c": 4.614, "beta": 121.38}, "sites": [["Cs", "2a", 0, 0, 0], ["O", "4i", 0.4097, 0, 0.412]], "relaxed_in": "r²SCAN", "starting_structure": "a calculated one from the Materials Project"}, "ground_state": {"method": "r²SCAN", "program": "dft", "energy_above_hull_meV_per_atom": 0, "magnetic_order": "ferromagnetic", "kind_of_order_is_decided_in_this_method": false}, "notes_on_the_results": {"notes": ["None of the figures below is given as a value, since its spins lie on molecules or small clusters, whose atoms turn together, and the model takes each atom for a spin of its own.", "In this calculation it is an insulator. That is judged on a k-mesh, between whose points so narrow a gap may close. Its spins are O 0.50 μB, with what they induce around them.", "The chief couplings in meV, each with the first atom's number of such neighbours: O–O +237.8 (1 at 1.33 Å), +0.9 (2 at 3.86 Å), +0.7 (2 at 3.93 Å), −0.01 (2 at 4.15 Å).", "All of one atom's couplings add up to: O +244 meV. The model fades them out between 7 and 14 Å, and each sum is of the faded ones, though the chief couplings are given whole.", "In the model this order is stable against every small turn, so no spiral, canting or other order lies lower.", "In a classical Monte Carlo (UppASD) it is disordered even at a twenty-fifth of the 943 K of mean field, so no ordering temperature or magnons are given. Its couplings of over a twentieth of the strongest join the spins only into small groups. The Curie–Weiss temperature is +943 K.", "The remaining notes are on the crystal's structure and ground state.", "The crystal's relaxation began in space group I4/mmm with 3 atoms in the primitive cell, and didn't keep that symmetry.", "The magnetic order is undecided, since an order that lay near or below parallel spins in rougher runs has no final run on this structure."]}, "run_times": {"this_property": ["r²SCAN single point (6 atoms, 120 k-points, spin-polarised, light settings): 10 s on 4 vCPUs (AMD EPYC).", "r²SCAN single point with exchange couplings (6 atoms, 192 k-points, spin-polarised): 6.2 min on 4 vCPUs (AMD EPYC).", "UppASD, classical Heisenberg Monte Carlo temperature scan with the model's ground state and spin waves (4 spins and 652 couplings per cell, supercells of some thousands of spins): 8 s on 16 vCPUs (AMD EPYC).", "Together these used 28 vCPU-minutes."]}}